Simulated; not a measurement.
{"series": "Sharp joins with CuAl(010)", "what_changes": "the other conductor, and with it the match of the lattices", "about": "These values are gathered from the members' own records, and the series may have further members that aren't given here. A pair of members is compared in the methods that have both. The methods disagree on it if two put it in opposite orders, each by more than any stated margin, and it's otherwise too close to tell if one is within that margin. Signs are counted likewise. A percentage is null where the mean size is within the margin. Agreement between methods doesn't show that they're right.", "quantities": [{"quantity": "the specific resistance at 300 K, in fΩ m²", "methods_and_checks": ["Landauer transmission at zero bias between perfect leads, by plane-wave DFT, with every method on one structure. The value is 1/G − (1/G₁ + 1/G₂)/2, where G₁ and G₂ are the ballistic conductances of the two leads alone. This method missed its lab check. On sharp joins of 27 pairs of elemental metals, the main method differed from the resistances measured in cold, mostly sputtered multilayers by a factor of 1.8 on average, with 16 too high, and several off by over threefold. A magnet counted by a quarter of the sum of its two spins' resistances. Without the 4 pairs that mix most in those samples the mean factor was 1.6. Where two pairs' measurements differ by over 75%, it ordered them rightly 83% of the time. Through a layer of h-BN it was many orders of magnitude under the one measurement, whose transferred sheet may not have been in clean contact. We found no usable measurement for a conducting liner, a residue or a compound's join."], "members": [{"member": "Ir(111)", "note": "21:2 cells of Ir:CuAl, with their closest rows 3° apart and strains of up to 1.6%. Other forms, in r²SCAN: 1.49 (0.02 J/m² higher).", "r²SCAN": 1.38, "PBEsol": 1.35, "LAK": 1.43, "PBEsol+SOC": 1.35}, {"member": "Mo(110)", "note": "19:2 cells of Mo:CuAl, with their closest rows 2° apart and strains of up to 0.6%. Other forms, in r²SCAN: 1.98 (0.00 J/m² higher).", "r²SCAN": 1.97, "PBEsol": 1.89, "LAK": 2.05}, {"member": "Rh(111)", "note": "11:1 cells of Rh:CuAl, with their closest rows 5° apart and strains of up to 2.4%.", "r²SCAN": 1.18, "PBEsol": 1.14, "LAK": 1.19}, {"member": "Ru(0001)", "note": "11:1 cells of Ru:CuAl, with their closest rows 5° apart and strains of up to 2.7%. Other forms, in r²SCAN: 3.53 (0.03 J/m² higher).", "r²SCAN": 3.82, "PBEsol": 3.7, "LAK": 3.78}, {"member": "W(110)", "note": "19:2 cells of W:CuAl, with their closest rows 2° apart and strains of up to 0.4%.", "r²SCAN": 2.9, "PBEsol": 2.65, "LAK": 3.26, "PBEsol+SOC": 2.96}], "agreement": {"margin": 0.02, "all methods": {"on_each_member's_sign": {"agree": 5, "disagree": 0}, "on_each_pair's_order": {"agree": 10, "disagree": 0}}, "PBEsol against r²SCAN": {"on_each_member's_sign": {"agree": 5, "disagree": 0}, "on_each_pair's_order": {"agree": 10, "disagree": 0}, "mean_difference": -0.104, "mean_absolute_difference_as_percent_of_the_mean_size": 4.6, "mean_absolute_difference_in_changes_between_members_as_percent_of_their_mean_size": 7.6}, "LAK against r²SCAN": {"on_each_member's_sign": {"agree": 5, "disagree": 0}, "on_each_pair's_order": {"agree": 10, "disagree": 0}, "mean_difference": 0.092, "mean_absolute_difference_as_percent_of_the_mean_size": 4.8, "mean_absolute_difference_in_changes_between_members_as_percent_of_their_mean_size": 12.8}, "PBEsol+SOC against r²SCAN": {"on_each_member's_sign": {"agree": 2, "disagree": 0}, "on_each_pair's_order": {"agree": 1, "disagree": 0}, "mean_difference": 0.015, "mean_absolute_difference_as_percent_of_the_mean_size": 2.1, "mean_absolute_difference_in_changes_between_members_as_percent_of_their_mean_size": 5.9}}}, {"quantity": "the work of adhesion (the least, where several interfaces were parted), in J/m²", "methods_and_checks": ["Plane-wave DFT, at 0 K, with the other methods as single points. Works of adhesion missed our lab check, on 12 similar pairs, nearly all with Cu. Clean cells at 0 K differed from the measurements, most of which were made hot, by 99% of their size on average (10 too high)."], "members": [{"member": "Ir(111)", "note": "21:2 cells of Ir:CuAl, with their closest rows 3° apart and strains of up to 1.6%.", "r²SCAN": 4.23, "PBEsol": 4.35, "RPBE": 3.5}, {"member": "Mo(110)", "note": "19:2 cells of Mo:CuAl, with their closest rows 2° apart and strains of up to 0.6%.", "r²SCAN": 3.58, "PBEsol": 3.73, "RPBE": 2.98}, {"member": "Rh(111)", "note": "11:1 cells of Rh:CuAl, with their closest rows 5° apart and strains of up to 2.4%.", "r²SCAN": 4.19, "PBEsol": 4.37, "RPBE": 3.47}, {"member": "Ru(0001)", "note": "11:1 cells of Ru:CuAl, with their closest rows 5° apart and strains of up to 2.7%.", "r²SCAN": 4.12, "PBEsol": 4.31, "RPBE": 3.44}, {"member": "W(110)", "note": "19:2 cells of W:CuAl, with their closest rows 2° apart and strains of up to 0.4%.", "r²SCAN": 3.8, "PBEsol": 3.93, "RPBE": 3.2}], "agreement": {"margin": 0.05, "all methods": {"on_each_member's_sign": {"agree": 5, "disagree": 0}, "on_each_pair's_order": {"agree": 7, "disagree": 0, "too_close_to_tell": 3}}, "PBEsol against r²SCAN": {"on_each_member's_sign": {"agree": 5, "disagree": 0}, "on_each_pair's_order": {"agree": 8, "disagree": 0, "too_close_to_tell": 2}, "mean_difference": 0.154, "mean_absolute_difference_as_percent_of_the_mean_size": 3.9, "mean_absolute_difference_in_changes_between_members_as_percent_of_their_mean_size": 11.2}, "RPBE against r²SCAN": {"on_each_member's_sign": {"agree": 5, "disagree": 0}, "on_each_pair's_order": {"agree": 8, "disagree": 0, "too_close_to_tell": 2}, "mean_difference": -0.666, "mean_absolute_difference_as_percent_of_the_mean_size": 16.7, "mean_absolute_difference_in_changes_between_members_as_percent_of_their_mean_size": 22.5}}}]}